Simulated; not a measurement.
{"formula": "BaAuZnSn2", "space_group": "I-4m2", "property": "relaxed structure and formation energy", "method": {"name": "r²SCAN", "program": "dft", "known_error": "On alloys and other crystals with few anions or none in our tests, it missed measured formation enthalpies by 0.05 eV per atom and volumes by 1.5% on average. Its competing phases and elements may have used any of our builds. Put on one zero, their energies agreed within 0.13 meV per atom in nine of ten, but about one magnetic run in fifty ended in another state."}, "notes": ["A learned potential took the relaxation's first steps, and DFT finished it. No distortion of lower symmetry was looked for, except any that an order of spins or orbitals brings, so the crystal may be unstable against one.", "The values with spin–orbit coupling rest on a further run, with no atom moved. All the others leave it out.", "The hull is built from a list of measured and predicted phases of these elements, in the same method. Most of those were relaxed by a learned potential and then loosely by DFT, which in a few left the potential's cell as it was.", "In our tests the cohesive energies of 22 transition metals missed by 0.4 eV per atom on average, and a compound carries its elements' errors in proportion.", "The states at the Fermi level are averaged over about 0.1 eV.", "The formation energy is relative to bcc Ba, fcc Au, hcp Zn and grey Sn.", "Our list of phases has no other structure of this formula, so none was compared.", "r²SCAN puts grey tin, the reference for Sn, about 0.1 eV per atom too far below white tin, the metal (against the real difference in Mehl et al., arXiv:2010.07168). So a metal's formation energy can be about 0.1 eV too high for each Sn atom, as our fit to measured intermetallics also finds, with a wide scatter. That changes its energy above the hull only where elemental Sn is a competing phase."], "values": {"formation_energy_eV_per_atom": -0.532, "energy_above_hull_meV_per_atom": 28, "cohesive_energy_eV_per_atom": 3.22, "band_gap_eV": 0.0, "states_at_fermi_level_per_eV_per_atom": 0.33, "unenhanced_sommerfeld_coefficient_mJ_per_K2_per_mol_of_atoms": 0.78, "density_g_per_cm3": 8.05, "volume_Å3_per_atom": 26.28, "magnetic_order": "none", "formation_energy_with_spin_orbit_eV_per_atom": -0.534, "band_gap_with_spin_orbit_eV": 0.0, "states_at_fermi_level_with_spin_orbit_per_eV_per_atom": 0.34, "dimensions_of_bonding": 3, "is_polar": false, "nearest_neighbours_Å": {"Au–Sn": 2.77, "Zn–Sn": 2.77, "Ba–Sn": 3.7}, "neighbours": {"Ba": "8 Sn at 3.70 Å, 4 Au at 3.72 Å and 4 Zn at 3.72 Å [2 more Sn at 4.21 Å]", "Au": "4 Sn at 2.77 Å, 4 Zn at 3.40 Å and 4 Ba at 3.72 Å", "Zn": "4 Sn at 2.77 Å, 4 Au at 3.40 Å and 4 Ba at 3.72 Å", "Sn": "2 Au at 2.77 Å, 2 Zn at 2.77 Å, 1 Sn at 2.92 Å and 4 Ba at 3.70 Å [1 more Ba at 4.21 Å]"}, "lowest_mixture_of_other_formulas": [{"formula": "Ba2Au3ZnSn4", "space_group": "P-4m2", "share_of_atoms": 0.667, "formation_energy_eV_per_atom": -0.606, "structure_is_from": "Alexandria"}, {"formula": "BaZn2Sn2", "space_group": "P4/nmm", "share_of_atoms": 0.333, "formation_energy_eV_per_atom": -0.467, "structure_is_from": "the Materials Project"}], "energy_above_that_mixture_meV_per_atom": 28}, "structure": {"cell": {"a": 4.813, "c": 11.347}, "sites": [["Ba", "2a", 0, 0, 0], ["Au", "2c", 0, 0.5, 0.25], ["Zn", "2d", 0, 0.5, 0.75], ["Sn", "4e", 0, 0, 0.3713]], "relaxed_in": "r²SCAN", "before_relaxation": {"source": "a calculated one from the Alexandria database", "space_group": "I-4m2", "cell": {"a": 4.866, "c": 11.422}, "sites": [["Ba", "2a", 0, 0, 0], ["Au", "2c", 0, 0.5, 0.25], ["Zn", "2d", 0, 0.5, 0.75], ["Sn", "4e", 0, 0, 0.3715]]}}, "notes_on_the_results": {"notes": ["No lower state came from starting with parallel spins."]}, "run_times": {"relaxation_and_ground_state": ["The learned potential PET-MAD, first guess at the structure, which DFT may not use (5 atoms): 12 s on 4 vCPUs (AMD EPYC).", "r²SCAN single point, 5 runs (5 atoms): from 8 s (75 k-points, spin-polarised) to 17 s (600 k-points) on 4 vCPUs (AMD EPYC), summing to 58 s.", "r²SCAN relaxation (5 atoms, 288 k-points, 4 steps): 14 s on 4 vCPUs (AMD EPYC).", "r²SCAN single point with band energies (5 atoms, 400 k-points, bands at 153 k-points): 31 s on 4 vCPUs (AMD EPYC).", "r²SCAN single point with density of states (5 atoms, 147 k-points, 1,176-point k-mesh for the density of states): 21 s on 4 vCPUs (AMD EPYC).", "r²SCAN+SOC single point with density of states (5 atoms, 147 k-points, 1,176-point k-mesh for the density of states): 18 s on 16 vCPUs (AMD EPYC).", "Together these used 14 vCPU-minutes."]}}